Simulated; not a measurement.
{"formula": "BaSrCuGe2Si", "space_group": "Fmmm", "property": "Bader charges", "method": {"name": "r²SCAN, with Bader's analysis of the density", "program": "our DFT code", "known_error": "In our tests on over 100 crystals, our DFT code's and VASP's mean charges of an element differed by 0.01 e in the median, and by about 0.3 e at most, in perchlorates, where our DFT code's match a calculation with all the electrons."}, "notes": ["A Bader charge is not an oxidation state: in a salt it's usually smaller, and in an alloy it also counts how the atoms share the space.", "Our own script averages the atoms' charges, and gives any maximum of the density on a bond between two like atoms of a non-metal or metalloid to those atoms.", "Electrons between the atoms, as in an electride, count as an atom's unless the density has a maximum there."], "structure": {"cell": {"a": 8.395, "b": 9.667, "c": 14.715}, "sites": [["Ba", "8f", 0.25, 0.25, 0.25], ["Sr", "8h", 0, 0.2427, 0], ["Cu", "8i", 0, 0, 0.3288], ["Ge", "16n", 0.2444, 0, 0.4156], ["Si", "8i", 0, 0, 0.1659]], "relaxed_in": "r²SCAN", "starting_structure": "a calculated one from the Open Quantum Materials Database"}, "values": {"mean_charges_e": {"Ba": 1.23, "Sr": 1.38, "Cu": -0.33, "Ge": -0.82, "Si": -0.64}, "mean_basin_volumes_Å3": {"Ba": 26.9, "Sr": 20.7, "Cu": 20.0, "Ge": 27.9, "Si": 25.8}}, "ground_state": {"method": "r²SCAN", "program": "our DFT code", "energy_above_hull_meV_per_atom": 31, "magnetic_order": "none"}, "run_times": {"this_property": ["Our DFT code, r²SCAN single point with Bader charges (12 atoms, 288 k-points): 30 s on 4 vCPUs (AMD EPYC)."]}}